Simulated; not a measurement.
{"reaction": "In(OEt)3 → In(OH)(OEt)2 + C2H4", "what": "Loss of an alkene from OEt in triethoxoindium, in the gas", "ligands": {"OEt": "ethoxo", "OH": "hydroxo"}, "about": "Each species is calculated as one uncharged molecule in vacuum, in its lowest form found, whatever its form in a real solid, liquid or vapour. Molecules are chosen to fill series, and some have never been made.", "series": ["Loss of an alkene from OEt in M(OEt)3, in the gas", "Loss of an alkene from X in InX3, in the gas", "Loss of an alkene from OEt in In(OEt)Z2, in the gas"], "method": {"program": "The DFT code, in Gaussian basis sets, with all electrons and scalar relativity (X2C).", "structures": "Shapes, conformers and spins were searched with the learned potential OrbMol-v2. The lowest few of each spin were then relaxed in PBE0-D3(BJ), which also gave the harmonic vibrations. That used x2c-TZVPPall on C and H, and the energies' basis on other atoms.", "energies": "Single points on those structures, each with a search for lower electronic states, in x2c-TZVPPall (quadruple zeta from K on) with added diffuse functions, and with no counterpoise correction. Open shells are unrestricted, and so is a singlet where that lowers it. Each species has the spin that is lowest in ωB97M-V, which is the main method. ωB97M(2) is a double hybrid.", "CCSD(T)": "On restricted Hartree–Fock orbitals, in x2c-TZVPPall, plus MP2's change on going to x2c-QZVPPall with added diffuse functions. Hf to Hg instead have cc-pwCVTZ-PP and cc-pwCVQZ-PP, with core potentials. The valence is correlated, with any shells just under it, and the rest is frozen. It isn't extrapolated to a complete basis.", "thermal_terms": "An ideal gas at 1 bar, of rigid rotors with PBE0-D3(BJ)'s unscaled harmonic vibrations. The entropy of modes under about 100 cm⁻¹ is damped by Grimme's formula. Only one conformer counts, so entropies and free energies of floppy molecules are rough. All the methods share these terms, and the spin–orbit shift.", "charges_and_bond_orders": "Intrinsic charges and spin populations come from the DFT code's own form of intrinsic atomic orbitals, and bond orders are Wiberg–Mayer indices in similar orbitals.", "spin_orbit_coupling": "Its shift is that of self-consistent two-component PBE0, in a triple-zeta basis with spin–orbit core potentials on heavy atoms. A light degenerate radical has its first-order lowering instead, and a free F, Cl or Br atom has its hydride's shift plus that lowering (an atom's from the DFT code's built-in PBE atom)."}, "check_against_measurements": "This kind of step is unchecked, as the check had no such case. On 16 measured enthalpies of reductive elimination (of H2, CH4, SiH4 or a halogen, mostly from groups 13 and 14), ωB97M-V is off by a mean of 11 kJ/mol (3.7%), and passes the marks that were set beforehand.", "check_of_the_search": "Of 139 random reactions that were searched again, with 2.5 times the effort and other random starts, 0 of 263 species and 2 of 32 saddles came out over 4 kJ/mol lower. The largest fall in a barrier was 41 kJ/mol (13%). The reaction enthalpies moved by a mean of 0.1 kJ/mol (0.04%). That leaves out 1 whose repeat hadn't ended.", "products_less_reactants": {"enthalpy_at_298_K_kJ_per_mol": {"ωB97M-V": 52.8, "PBE0-D3(BJ)": 65.9, "r²SCAN-D4": 60.8, "ωB97M(2)": 54.5, "CCSD(T)": 49.1}, "agreement": "The 5 values agree on its sign. They span 17 kJ/mol, or 32% of ωB97M-V's.", "its_parts_kJ_per_mol": {"ωB97M-V electronic energy": 64.3, "spin–orbit shift": 0.0, "PBE0-D3(BJ) zero-point energy": -14.5, "heating to 298 K": 3.0}, "PBE0-D3(BJ)_entropy_at_298_K_J_per_mol_K": 164, "ωB97M-V_Gibbs_energy_at_1_bar_kJ_per_mol": {"298 K": 4, "500 K": -32, "700 K": -67}, "D3(BJ)_dispersion's_part_of_PBE0's_value_kJ_per_mol": 9.2}, "barrier": {"path": "One step, in the reactant's spin, in which a hydrogen moves from the alkyl group's second carbon to the ligand's donor atom, whose bond to that group breaks. No other mechanism was searched, and one may be faster.", "search": "It's the lowest found in 48 tries with the learned potential OrbMol-v2, refined in PBE0-D3(BJ). Only the potential's own saddle, which lies close by, was followed downhill to both sides.", "check_against_measurements": "This kind of step is unchecked, as the check had no such case. A check on 9 measured activation energies (of β-hydride elimination from alkyls of B, Al and Ga, and of the decay of SiH4, Si2H6 and GeH4) missed its marks, as only 5 gave a saddle in PBE0. With ωB97M-V added for such saddles, 9 of the same cases give one, and ωB97M-V is off by a mean of 10 kJ/mol (6.3%), and most on Si2H6, whose saddle lies under its products. Its changes between like molecules are 83% off, and too few are clear for a verdict.", "from_the_separate_reactants_to_the_saddle_without_tunnelling": {"enthalpy_at_298_K_kJ_per_mol": {"ωB97M-V": 253.9, "PBE0-D3(BJ)": 239.5, "r²SCAN-D4": 227.0, "ωB97M(2)": 253.4, "CCSD(T)": 252.7}, "agreement": "The 5 values agree on its sign. They span 27 kJ/mol, or 11% of ωB97M-V's.", "its_parts_kJ_per_mol": {"ωB97M-V electronic energy": 274.1, "spin–orbit shift": 0.0, "PBE0-D3(BJ) zero-point energy": -21.3, "heating to 298 K": 1.1}, "PBE0-D3(BJ)_entropy_at_298_K_J_per_mol_K": 10, "ωB97M-V_Gibbs_energy_at_1_bar_kJ_per_mol": {"298 K": 251, "500 K": 249, "700 K": 247}, "D3(BJ)_dispersion's_part_of_PBE0's_value_kJ_per_mol": 2.0}, "saddle_in_PBE0-D3(BJ)": {"imaginary_wavenumber_cm⁻¹": 1325, "breaking": [{"bond": "C–H", "length_Å": 1.601, "order": 0.31}, {"bond": "O–C", "length_Å": 1.635, "order": 0.66}], "forming": [{"bond": "O–H", "length_Å": 1.115, "order": 0.51}], "moving_hydrogen's_intrinsic_charge_e": 0.34, "centre's_intrinsic_charge_e": 1.26, "atoms_Å": "In 0.000 0.000 0.000; C -2.436 -1.261 1.891; C -2.744 -1.046 0.425; O -1.971 -0.025 -0.166; H -2.581 -0.335 2.452; H -1.403 -1.600 2.030; H -3.089 -2.025 2.319; H -3.792 -0.747 0.307; H -2.620 -1.992 -0.119; C 2.015 3.426 -1.708; C 0.662 2.974 -1.573; O 1.021 1.582 -0.792; H 2.357 4.229 -1.067; H 2.036 2.019 -0.944; H 2.488 3.356 -2.679; H 0.008 3.491 -0.876; H 0.136 2.634 -2.462; C 2.839 -1.918 -0.533; C 2.350 -1.606 0.865; O 0.950 -1.472 0.937; H 3.920 -2.075 -0.546; H 2.621 -1.091 -1.217; H 2.355 -2.819 -0.915; H 2.858 -0.708 1.241; H 2.622 -2.426 1.540"}}, "rates": {"method": "Transition-state theory for this one path, with no tunnelling or recrossing. It's capped where the step or its reverse would outrun the collisions of hard spheres 5 Å across. It's the forward rate alone, in the high-pressure limit, so a small molecule at a reactor's pressure can be far slower, and a surface far faster. The rates aren't checked against measurements, and an error of 10 kJ/mol changes one 8-fold at 300 °C. The methods share their entropies, whose error can be tenfold too, and isn't in the spread.", "200 °C": {"log10_of_the_rate_per_s": {"ωB97M-V": -14.5, "PBE0-D3(BJ)": -12.9, "r²SCAN-D4": -11.6, "ωB97M(2)": -14.5, "CCSD(T)": -14.4}, "spread_across_methods_in_powers_of_ten": 3.0, "in_ωB97M-V": {"set_by": "the saddle", "ΔH_kJ_per_mol": 255, "log10_of_the_prefactor_of_exp(−ΔH/RT)_per_s": 13.6}}, "300 °C": {"log10_of_the_rate_per_s": {"ωB97M-V": -9.5, "PBE0-D3(BJ)": -8.2, "r²SCAN-D4": -7.1, "ωB97M(2)": -9.5, "CCSD(T)": -9.4}, "spread_across_methods_in_powers_of_ten": 2.4, "in_ωB97M-V": {"set_by": "the saddle", "ΔH_kJ_per_mol": 255, "log10_of_the_prefactor_of_exp(−ΔH/RT)_per_s": 13.7}}, "400 °C": {"log10_of_the_rate_per_s": {"ωB97M-V": -6.0, "PBE0-D3(BJ)": -4.9, "r²SCAN-D4": -3.9, "ωB97M(2)": -6.0, "CCSD(T)": -5.9}, "spread_across_methods_in_powers_of_ten": 2.1, "in_ωB97M-V": {"set_by": "the saddle", "ΔH_kJ_per_mol": 256, "log10_of_the_prefactor_of_exp(−ΔH/RT)_per_s": 13.8}}}, "species": [{"species": "In(OEt)3", "name": "triethoxoindium", "formula": "C6H15InO3", "spin": "singlet", "starts_relaxed": {"by the learned potential": 56, "by DFT, until clearly higher": 3}, "in_PBE0-D3(BJ)": {"bonds_to_the_centre": [{"ligand": "OEt", "count": 3, "distances_Å": {"In–O": 1.979}, "bond_order": 0.78, "relaxed_force_constant_N_per_m": 288, "ligand's_intrinsic_charge_e": -0.44}], "angles_degrees": {"O–In–O": [120]}, "centre's_charge_e": {"intrinsic": 1.32, "Bader": 1.82}, "dipole_moment_D": 0.14, "highest_filled_level_eV": -7.54, "orbital_gap_eV": 5.98, "zero_point_energy_kJ_per_mol": 549.7, "entropy_at_298_K_J_per_mol_K": 520, "strongest_harmonic_infrared_bands_[cm⁻¹,km/mol]": [[553, 148], [1101, 196], [1133, 453], [2995, 241], [3103, 91]], "atoms_Å": "In 0.000 0.000 0.000; C -1.530 -0.764 2.844; C -2.329 -0.960 1.574; O -1.907 -0.133 0.514; H -1.575 0.279 3.167; H -0.482 -1.043 2.693; H -1.920 -1.387 3.653; H -3.381 -0.716 1.759; H -2.294 -2.017 1.279; C -1.462 1.303 -2.685; C -0.367 2.125 -2.042; O 0.571 1.347 -1.333; H -1.035 0.556 -3.358; H -2.065 0.793 -1.926; H -2.137 1.936 -3.265; H 0.196 2.661 -2.815; H -0.814 2.885 -1.388; C 3.275 0.233 0.635; C 2.697 -1.155 0.462; O 1.329 -1.235 0.790; H 4.345 0.241 0.417; H 3.133 0.580 1.661; H 2.796 0.943 -0.048; H 3.216 -1.857 1.125; H 2.873 -1.501 -0.566"}}, {"species": "In(OH)(OEt)2", "name": "diethoxo(hydroxo)indium", "formula": "C4H11InO3", "spin": "singlet", "starts_relaxed": {"by the learned potential": 52, "by DFT, until clearly higher": 3}, "in_PBE0-D3(BJ)": {"bonds_to_the_centre": [{"ligand": "OH", "count": 1, "distances_Å": {"In–O": 1.98}, "bond_order": 0.8, "relaxed_force_constant_N_per_m": 299, "ligand's_intrinsic_charge_e": -0.47}, {"ligand": "OEt", "count": 2, "distances_Å": {"In–O": 1.975}, "bond_order": 0.79, "relaxed_force_constant_N_per_m": 295, "ligand's_intrinsic_charge_e": -0.44}], "angles_degrees": {"O–In–O": [118, 120, 122]}, "centre's_charge_e": {"intrinsic": 1.36, "Bader": 1.82}, "dipole_moment_D": 0.5, "highest_filled_level_eV": -7.6, "orbital_gap_eV": 5.88, "zero_point_energy_kJ_per_mol": 401.0, "entropy_at_298_K_J_per_mol_K": 465, "strongest_harmonic_infrared_bands_[cm⁻¹,km/mol]": [[604, 92], [828, 90], [1102, 114], [1134, 288], [2997, 153]], "atoms_Å": "In 0.000 0.000 0.000; O -0.124 -0.571 1.892; H -0.803 -0.094 2.373; C 0.197 2.373 -2.276; C -1.200 1.908 -1.930; O -1.298 1.342 -0.643; H 0.221 2.850 -3.259; H 0.896 1.529 -2.307; H 0.551 3.098 -1.539; H -1.889 2.760 -1.949; H -1.551 1.198 -2.692; C 1.383 -3.012 -0.224; C 2.190 -1.848 -0.756; O 1.392 -0.764 -1.178; H 0.671 -3.360 -0.976; H 0.834 -2.727 0.680; H 2.033 -3.849 0.043; H 2.915 -1.525 0.002; H 2.766 -2.167 -1.632"}}, {"species": "C2H4", "name": "ethylene", "formula": "C2H4", "smiles": "C=C", "spin": "singlet"}], "run_times": ["search over shapes, conformers and spins, with the learned potential OrbMol-v2, 3 runs (6 to 25 atoms): 14 to 243 s each on 4 vCPUs (AMD EPYC).", "PBE0-D3(BJ) relaxations and vibrations, in the DFT code (25 atoms): 238 s on 16 vCPUs (AMD EPYC).", "single points in four functionals, with PBE0's charges and bond orders, in the DFT code, 2 runs (25 atoms): 125 to 131 s each on 16 vCPUs (AMD EPYC).", "PBE0-D3(BJ) relaxations and vibrations, in the DFT code (19 atoms): 279 s on 8 vCPUs (AMD EPYC).", "single points in four functionals, with PBE0's charges and bond orders, in the DFT code (19 atoms): 155 s on 8 vCPUs (AMD EPYC).", "PBE0-D3(BJ) relaxations and vibrations, in the DFT code (6 atoms): 10 s on 4 vCPUs (AMD EPYC).", "single points in four functionals, with PBE0's charges and bond orders, in the DFT code (6 atoms): 17 s on 4 vCPUs (AMD EPYC).", "PBE0 single points without and with spin–orbit coupling, in the DFT code, 3 runs (19 to 25 atoms): 14 to 26 s each on 8 vCPUs (AMD EPYC).", "CCSD(T) in a triple-zeta basis, and MP2 in a quadruple-zeta one, in the DFT code, 2 runs (25 atoms): 28 to 29 s each on one H200.", "CCSD(T) in a triple-zeta basis, and MP2 in a quadruple-zeta one, in the DFT code (19 atoms): 472 s on 16 vCPUs (AMD EPYC).", "PBE0 single points without and with spin–orbit coupling, in the DFT code (6 atoms): 3 s on 4 vCPUs (AMD EPYC).", "CCSD(T) in a triple-zeta basis, and MP2 in a quadruple-zeta one, in the DFT code (6 atoms): 5 s on 4 vCPUs (AMD EPYC).", "search for the saddle point, with the learned potential OrbMol-v2 (25 atoms): 856 s on 4 vCPUs (AMD EPYC).", "PBE0-D3(BJ) saddle search and vibrations, in the DFT code (25 atoms): 185 s on 16 vCPUs (AMD EPYC)."]}